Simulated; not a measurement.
{"formula": "CsYZnSe3", "space_group": "Cmcm", "property": "relaxed structure and ground state", "method": {"name": "B3LYP", "program": "dft", "in_general": "The crystal is relaxed with density functional theory in a plane-wave PAW code, using B3LYP, a hybrid functional that was fitted to molecules, with a fifth of exact exchange, with spin. DFT starts from a learned potential's guess (PET-MAD or PET-OMat) where that lies near the starting structure, and from the starting structure too where the guess goes far. A few collinear magnetic orders are tried wherever a moment survives, and the relaxation keeps the starting symmetry unless such an order lowers it. All this is at 0 K, for perfectly ordered crystals, without zero-point energy, spin–orbit coupling, a Hubbard U or long-range dispersion forces. Here r²SCAN relaxes each crystal first and searches its magnetic orders. B3LYP then relaxes it again on a coarser k-mesh, and its energy is corrected to the usual mesh by the change that r²SCAN shows between the two. In HSE06, where we tested it, that leaves an error of about 2 meV per atom in an insulator, and up to 20 in a metal. Where both functionals give a crystal no moments and a gap of over 0.15 eV, and r²SCAN shows that the coarser mesh displaces its structure, that is corrected in the same way."}, "values": {"volume_Å3_per_atom": 32.64, "density_g_per_cm3": 4.44, "formation_energy_eV_per_atom": -1.674, "band_gap_eV": 3.41, "least_direct_gap_eV": 3.41, "magnetic_order": "none"}, "structure": {"cell": {"a": 4.244, "b": 16.5, "c": 11.186}, "sites": [["Cs", "4c", 0, 0.2579, 0.25], ["Y", "4a", 0, 0, 0], ["Zn", "4c", 0, 0.5379, 0.25], ["Se", "4c", 0, 0.9464, 0.25], ["Se", "8f", 0, 0.387, 0.5605]], "relaxed_in": "B3LYP", "starting_structure": "a measured one from the Crystallography Open Database", "before_relaxation": {"space_group": "Cmcm", "cell": {"a": 4.141, "b": 15.814, "c": 10.928}, "sites": [["Cs", "4c", 0, 0.259, 0.25], ["Y", "4a", 0, 0, 0], ["Zn", "4c", 0, 0.5406, 0.25], ["Se", "4c", 0, 0.9456, 0.25], ["Se", "8f", 0, 0.3813, 0.5578]]}}, "measured": ["Measured at 153 K: a = 4.141 Å, b = 15.814 Å and c = 10.928 Å (Mitchell et al., Inorganic Chemistry, 2002; COD 4317677). The relaxed volume is 9.5% larger. In the measured cell, the relaxed fractional coordinates put every atom within 0.10 Å of its measured place."], "notes_on_the_results": {"notes": ["Relaxed CsYZnSe₃: space group Cmcm, 12 atoms in the primitive cell, 32.64 Å³ per atom, 4.44 g/cm³", "Neighbours: Cs has 8 Se (2 at 3.76, 4 at 3.84 and 2 at 4.07 Å). Y has 6 Se (4 at 2.91 and 2 at 2.93 Å) [YSe₆ octahedron, angles 86 to 94°]. Zn has 4 Se (2 at 2.46 and 2 at 2.60 Å) [ZnSe₄ tetrahedron, angles 107 to 119°]. Se1 has 2 Zn at 2.60 Å (109° apart), 2 Y at 2.93 Å and 2 Cs at 3.76 Å. Se2 has 1 Zn at 2.46 Å, 2 Y at 2.91 Å and 3 Cs (2 at 3.84 and 1 at 4.07 Å). The shortest Y–Zn distance is 3.57 Å.", "Formation energy: −1.674 eV per atom, from bcc Cs (space group Im-3m), hcp Y (space group P6_3/mmc, antiferromagnetic in the lowest state that our search found in B3LYP, unlike the real metal), hcp Zn (space group P6_3/mmc) and trigonal Se (space group P3_121).", "Magnetism: no moments.", "r²SCAN had relaxed the crystal to 30.54 Å³ per atom.", "Band gap (B3LYP): 3.41 eV, direct, at Γ. On this structure r²SCAN's gap is 2.63 eV, and direct."]}, "run_times": {"this_calculation": ["r²SCAN single point, 4 runs (12 atoms): from 6 s (20 k-points) to 20 s (120 k-points) on 4 vCPUs, summing to 52 s.", "r²SCAN relaxation (12 atoms, 48 k-points, 4 steps): 10 s on 4 vCPUs (AMD EPYC).", "B3LYP relaxation (12 atoms, 20 k-points, 6 steps): 45 s on 16 vCPUs (AMD EPYC).", "r²SCAN single point with band energies (12 atoms, 24 k-points, bands at 49 k-points): 11 s on 16 vCPUs (Intel Xeon).", "r²SCAN single point with band energies (12 atoms, 24 k-points, bands at 4 k-points): 10 s on 4 vCPUs (Intel Xeon).", "B3LYP single point with band energies (12 atoms, 24 k-points, bands at 1 k-point): 23 s on 16 vCPUs (AMD EPYC).", "Together these used 26 vCPU-minutes."]}}